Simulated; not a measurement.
{"material": "amorphous SiO₂/largely crystalline HfO₂ with an oxide layer of 75% Mg and 25% La", "family": "dipole layers between amorphous silica and largely crystalline hafnia", "design": {"dopant": "La", "codopant": "Mg", "share": 75}, "added_cations_1e14_per_cm2": {"La": 1.81, "Mg": 5.44}, "method": "Learned potentials made this structure. NEP89 quenched the two films, and PET-MAD relaxed them, and then, with every mass set to 25 u, melted the middle of the stack at 5000 K, held it at 3200 K for 4.5 ps, cooled it to 1400 K in 9 ps and then to 100 K, and relaxed it. r²SCAN at 500 eV (PAW, Γ point, dipole correction) then relaxed it for up to 12 steps, towards 0.12 eV/Å. Atoms tagged 0 stayed where the potentials put them, and those tagged 2 moved as one body. The undoped stacks' and crystalline oxides' values were calculated beforehand in the DFT code, with the same PAW files. A threshold shift is the vacuum step of a blank, which is the same stack with a layer of HfO₂, less this stack's.", "check_against_measurements": "This method missed its check: for six elements, differences between mean shifts were 0.32 V off, where 0.25 was allowed and predicting no change gives 0.44. That supports a large change's direction, and not its size. The other quantities are unchecked.", "limits": "There is no silicon channel, gate metal or fixed charge, and the layer was put at the interface by hand. The potentials have no explicit long-range electrostatics. PET-MAD's energies favour large dipoles more than r²SCAN's do, so it probably exaggerates differences between layers. The slab's free faces can set its gap. The melt's height is fixed by an assumed volume for each oxide, which the added thickness mostly repeats.", "note": "This is one small glass. Its step scatters from glass to glass by 0.6 to 1.2 V, depending on the layer, so only the mean of many is a prediction. A state's shares are as the DFT code divides it among the atoms, and another division would give other shares.", "zero_of_the_shifts": "The blank only adds HfO₂ to HfO₂, which should shift nothing, yet its vacuum step lies 0.26 ± 0.05 V from that of the stack with no layer, for an unknown cause. So the zero of these shifts is unsure by about that much, and those from the blank were mostly more negative than the measured ones.", "threshold_shift_of_all_cells_V": {"mean": -0.414, "standard_error": 0.083, "cells": 127, "mean_from_the_stack_with_no_layer": -0.152}, "r2SCAN": {"vacuum_step_hafnia_less_silica_eV": -1.703, "slab_gap_eV": 4.106, "highest_filled_state_shares": {"O": 0.94, "Si": 0.04, "Hf": 0.0, "La": 0.01, "Mg": 0.01}, "lowest_empty_state_shares": {"O": 0.42, "Si": 0.0, "Hf": 0.56, "La": 0.02, "Mg": 0.0}, "threshold_shift_V": -0.241, "largest_force_left_eV_per_angstrom": 0.065, "dopants": {"La": {"effective_coordination_number": 4.7, "oxygen_bond_angstrom": 2.411, "share_of_its_oxygens_on_Si": 0.8, "share_of_its_oxygens_on_Hf": 0.1}, "Mg": {"effective_coordination_number": 4.03, "oxygen_bond_angstrom": 1.99, "share_of_its_oxygens_on_Si": 0.67, "share_of_its_oxygens_on_Hf": 0.48}}, "Si_O_Si_bridges": 39, "oxygens_on_one_Si": 18, "O_O_bonds": 0}, "structure_from_the_learned_potentials": {"cell_angstrom": [10.5, 10.5, 29.0], "elements": "O O O O O Si Si O Si Si Si Si O O O O O O Si O O O Si O Si Si O Si Si O O O O O O Si O O O O Si O O O O Si Si Si O O O Si Si Si O O O O O O O Si O O O Si O O Si Si O O Hf Hf O Hf Hf O Hf O O O O O Hf O O O O Hf O O Hf Hf Hf Hf Hf O Hf O O Hf Hf O O O O O O O O Hf O O Hf O Hf O O O O O Hf O O Hf O O O O O Hf O O O O Hf O Hf O O O Hf O O O La Mg O O O Mg O Mg O O Mg O La Mg Mg", "tags": "11100010101011010011110001001100010111001110101101010011110111000111000021212112221112111112212111112221211122222222222121111112212221112112122211111111111111111", "positions_angstrom": [[7.044, 0.61, 9.769], [0.877, 8.104, 9.341], [0.32, 9.961, 14.639], [3.056, 2.138, 5.544], [9.836, 2.84, 7.837], [6.588, 8.017, 8.794], [1.954, 6.356, 14.161], [6.633, 6.939, 7.59], [2.502, 8.203, 9.436], [5.746, 5.693, 7.102], [6.417, 4.638, 14.772], [9.728, 3.36, 6.283], [9.252, 10.198, 10.75], [6.17, 0.174, 15.585], [7.892, 8.933, 8.639], [4.144, 2.214, 14.918], [4.562, 0.267, 6.712], [6.863, 2.815, 7.777], [7.798, 6.754, 11.091], [1.688, 1.735, 14.37], [5.357, 4.319, 13.59], [6.541, 7.468, 10.294], [1.737, 2.535, 6.378], [1.404, 1.349, 7.454], [3.181, 6.99, 6.957], [0.092, 6.731, 9.891], [0.522, 5.616, 8.786], [4.098, 9.515, 7.578], [9.802, 1.228, 11.142], [2.162, 7.995, 16.675], [2.936, 9.624, 8.73], [5.341, 8.984, 8.467], [10.031, 4.957, 6.408], [3.539, 10.35, 13.829], [1.696, 6.51, 6.556], [3.047, 1.032, 14.945], [4.578, 7.929, 12.848], [2.922, 7.967, 10.989], [3.284, 7.019, 8.592], [5.412, 4.876, 8.463], [3.675, 8.758, 13.918], [0.391, 1.674, 10.01], [7.493, 5.294, 11.574], [1.871, 3.975, 7.146], [4.541, 5.771, 11.019], [6.883, 3.196, 6.182], [3.746, 6.81, 11.834], [0.26, 0.99, 14.18], [3.531, 8.483, 6.456], [0.635, 4.514, 18.114], [0.426, 2.668, 5.422], [3.733, 8.224, 16.712], [5.512, 3.273, 8.577], [0.095, 1.511, 8.41], [8.978, 6.86, 9.932], [8.155, 7.78, 12.362], [0.515, 6.642, 11.423], [2.485, 5.52, 15.474], [6.562, 4.777, 6.053], [6.293, 1.492, 12.342], [8.511, 2.215, 11.111], [8.372, 10.259, 9.337], [9.449, 0.382, 8.312], [4.343, 6.039, 6.377], [8.344, 2.953, 5.575], [6.914, 1.769, 10.92], [5.876, 2.919, 10.177], [0.137, 6.926, 17.599], [0.892, 5.282, 7.248], [4.426, 1.811, 6.335], [4.299, 2.592, 7.758], [5.72, 2.302, 5.487], [7.398, 1.743, 23.148], [0.449, 2.943, 19.392], [2.145, 0.6, 23.567], [0.431, 8.119, 19.384], [3.897, 1.75, 23.147], [5.618, 6.823, 19.638], [9.154, 0.288, 18.399], [2.142, 5.853, 23.575], [0.394, 3.003, 21.569], [9.145, 8.293, 23.516], [7.43, 4.058, 17.916], [5.412, 1.73, 18.836], [3.736, 2.994, 19.433], [5.649, 0.599, 23.57], [4.194, 6.9, 17.554], [4.251, 9.35, 17.795], [3.699, 4.432, 18.019], [7.311, 2.75, 19.437], [9.573, 1.84, 14.837], [0.392, 5.528, 21.76], [3.892, 7.003, 23.145], [8.743, 2.832, 16.299], [9.145, 9.661, 22.038], [5.701, 5.37, 18.088], [7.376, 8.013, 19.445], [5.672, 4.114, 19.85], [9.169, 5.504, 18.217], [2.117, 4.065, 20.063], [9.142, 5.851, 23.578], [0.394, 1.746, 23.148], [5.646, 9.664, 22.042], [7.633, 1.504, 17.602], [5.644, 5.855, 23.574], [2.205, 9.392, 19.834], [7.498, 9.467, 17.934], [2.173, 1.774, 19.025], [7.397, 0.278, 21.75], [5.644, 3.041, 23.522], [9.145, 3.038, 23.53], [2.144, 9.667, 22.039], [2.141, 8.294, 23.511], [0.394, 8.254, 21.558], [7.395, 7.0, 23.147], [0.394, 0.281, 21.752], [9.144, 4.41, 22.055], [7.404, 3.001, 21.569], [5.641, 8.296, 23.517], [5.678, 9.375, 19.922], [3.895, 8.255, 21.559], [0.377, 6.364, 14.096], [2.066, 5.855, 17.614], [7.392, 6.62, 17.846], [5.44, 4.92, 16.062], [5.949, 0.2, 17.512], [2.204, 6.909, 19.334], [7.399, 8.25, 21.56], [3.894, 5.527, 21.762], [9.035, 1.613, 19.86], [3.898, 0.281, 21.754], [5.644, 4.415, 22.052], [2.146, 3.041, 23.522], [9.323, 4.702, 16.259], [9.132, 4.165, 19.83], [7.333, 5.934, 14.548], [0.393, 7.002, 23.144], [9.187, 6.947, 19.686], [4.016, 8.105, 19.544], [9.143, 0.594, 23.568], [9.172, 9.409, 19.924], [7.396, 5.527, 21.761], [2.142, 4.414, 22.051], [3.896, 3.003, 21.565], [2.229, 8.025, 14.032], [4.508, 8.355, 15.303], [7.037, 8.291, 14.434], [5.773, 4.519, 11.656], [0.01, 0.943, 12.548], [7.151, 3.185, 15.044], [2.859, 5.888, 12.914], [2.112, 0.061, 18.109], [0.283, 9.643, 17.893], [3.873, 4.152, 14.959], [10.178, 1.978, 17.63], [9.054, 8.049, 15.153], [5.951, 1.722, 14.235], [2.831, 0.347, 16.352], [10.385, 8.406, 12.677], [9.219, 6.076, 14.941], [0.266, 8.598, 16.126]]}, "structure_after_r2SCAN": {"cell_angstrom": [10.5, 10.5, 29.0], "elements": "O O O O O Si Si O Si Si Si Si O O O O O O Si O O O Si O Si Si O Si Si O O O O O O Si O O O O Si O O O O Si Si Si O O O Si Si Si O O O O O O O Si O O O Si O O Si Si O O Hf Hf O Hf Hf O Hf O O O O O Hf O O O O Hf O O Hf Hf Hf Hf Hf O Hf O O Hf Hf O O O O O O O O Hf O O Hf O Hf O O O O O Hf O O Hf O O O O O Hf O O O O Hf O Hf O O O Hf O O O La Mg O O O Mg O Mg O O Mg O La Mg Mg", "tags": "11100010101011010011110001001100010111001110101101010011110111000111000021212112221112111112212111112221211122222222222121111112212221112112122211111111111111111", "positions_angstrom": [[7.043, 0.62, 9.735], [0.874, 8.112, 9.335], [0.393, 9.962, 14.57], [3.056, 2.138, 5.544], [9.836, 2.84, 7.837], [6.588, 8.017, 8.794], [1.97, 6.391, 14.119], [6.633, 6.939, 7.59], [2.497, 8.206, 9.424], [5.746, 5.693, 7.102], [6.436, 4.689, 14.696], [9.728, 3.36, 6.283], [9.247, 10.212, 10.748], [6.209, 0.2, 15.505], [7.892, 8.933, 8.639], [4.174, 2.255, 14.823], [4.562, 0.267, 6.712], [6.863, 2.815, 7.777], [7.83, 6.78, 11.071], [1.701, 1.763, 14.35], [5.38, 4.37, 13.511], [6.554, 7.484, 10.297], [1.737, 2.535, 6.378], [1.404, 1.349, 7.454], [3.181, 6.99, 6.957], [0.096, 6.733, 9.872], [0.522, 5.616, 8.786], [4.098, 9.515, 7.578], [9.802, 1.247, 11.126], [2.19, 8.041, 16.637], [2.936, 9.624, 8.73], [5.341, 8.984, 8.467], [10.031, 4.957, 6.408], [3.552, 10.38, 13.765], [1.696, 6.51, 6.556], [3.085, 1.069, 14.881], [4.598, 7.963, 12.79], [2.899, 7.996, 10.983], [3.284, 7.019, 8.592], [5.412, 4.876, 8.463], [3.701, 8.792, 13.865], [0.4, 1.677, 10.003], [7.526, 5.318, 11.548], [1.871, 3.975, 7.146], [4.536, 5.812, 10.956], [6.883, 3.196, 6.182], [3.758, 6.839, 11.8], [0.287, 0.997, 14.142], [3.531, 8.483, 6.456], [0.647, 4.535, 18.069], [0.426, 2.668, 5.422], [3.765, 8.237, 16.652], [5.512, 3.273, 8.577], [0.095, 1.511, 8.41], [8.991, 6.891, 9.902], [8.208, 7.821, 12.315], [0.524, 6.621, 11.4], [2.501, 5.551, 15.425], [6.562, 4.777, 6.053], [6.316, 1.406, 12.312], [8.506, 2.221, 11.093], [8.368, 10.26, 9.328], [9.449, 0.382, 8.312], [4.343, 6.039, 6.377], [8.344, 2.953, 5.575], [6.914, 1.759, 10.898], [5.879, 2.924, 10.177], [0.159, 6.948, 17.529], [0.892, 5.282, 7.248], [4.426, 1.811, 6.335], [4.299, 2.592, 7.758], [5.72, 2.302, 5.487], [7.418, 1.719, 23.074], [0.474, 2.946, 19.318], [2.165, 0.575, 23.494], [0.446, 8.131, 19.301], [3.917, 1.726, 23.074], [5.623, 6.806, 19.571], [9.156, 0.297, 18.333], [2.162, 5.829, 23.502], [0.414, 2.979, 21.495], [9.165, 8.269, 23.443], [7.461, 4.063, 17.838], [5.419, 1.736, 18.749], [3.75, 2.986, 19.357], [5.67, 0.575, 23.497], [4.214, 6.897, 17.47], [4.308, 9.346, 17.734], [3.716, 4.43, 17.948], [7.335, 2.754, 19.36], [9.564, 1.79, 14.805], [0.412, 5.504, 21.687], [3.913, 6.979, 23.072], [8.756, 2.861, 16.233], [9.166, 9.637, 21.965], [5.718, 5.364, 18.015], [7.386, 8.01, 19.373], [5.692, 4.1, 19.776], [9.193, 5.509, 18.156], [2.142, 4.065, 19.987], [9.163, 5.827, 23.504], [0.414, 1.722, 23.075], [5.666, 9.64, 21.969], [7.644, 1.518, 17.523], [5.665, 5.831, 23.501], [2.225, 9.39, 19.76], [7.491, 9.486, 17.888], [2.185, 1.77, 18.953], [7.417, 0.254, 21.676], [5.664, 3.017, 23.449], [9.166, 3.014, 23.457], [2.164, 9.643, 21.965], [2.162, 8.27, 23.438], [0.414, 8.23, 21.485], [7.416, 6.976, 23.074], [0.414, 0.257, 21.679], [9.164, 4.386, 21.982], [7.424, 2.977, 21.496], [5.661, 8.271, 23.444], [5.693, 9.354, 19.867], [3.916, 8.231, 21.485], [0.396, 6.428, 14.068], [2.088, 5.86, 17.558], [7.405, 6.624, 17.8], [5.456, 4.92, 15.995], [5.958, 0.224, 17.427], [2.218, 6.911, 19.267], [7.42, 8.226, 21.487], [3.914, 5.503, 21.688], [9.035, 1.59, 19.807], [3.918, 0.257, 21.681], [5.665, 4.391, 21.979], [2.167, 3.016, 23.449], [9.348, 4.725, 16.186], [9.138, 4.151, 19.758], [7.324, 6.007, 14.505], [0.413, 6.978, 23.071], [9.212, 6.944, 19.618], [4.035, 8.092, 19.478], [9.164, 0.57, 23.495], [9.194, 9.402, 19.844], [7.417, 5.503, 21.688], [2.162, 4.39, 21.978], [3.917, 2.979, 21.492], [2.262, 8.053, 13.989], [4.535, 8.384, 15.242], [7.073, 8.4, 14.353], [5.789, 4.572, 11.584], [0.036, 0.963, 12.514], [7.194, 3.243, 14.948], [2.884, 5.91, 12.883], [2.148, 0.06, 18.03], [0.3, 9.678, 17.82], [3.891, 4.193, 14.864], [10.172, 2.029, 17.582], [9.061, 8.11, 15.107], [5.991, 1.764, 14.178], [2.932, 0.394, 16.303], [10.447, 8.451, 12.596], [9.218, 6.126, 14.88], [0.29, 8.613, 16.058]]}, "run_times": ["melt and quench of 2 cells with the learned potential PET-MAD, 64 runs (161 atoms): 1,964 to 5,217 s each on 4 vCPUs (AMD EPYC, Intel Xeon).", "r²SCAN relaxation, 127 runs (161 atoms): 102 to 968 s each on 16 vCPUs (AMD EPYC, Intel Xeon).", "HSE06 single point, 4 runs (161 atoms): 380 to 702 s each on 16 vCPUs (AMD EPYC, Intel Xeon)."]}